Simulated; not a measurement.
{"formula": "Hf2P", "space_group": "Pnnm", "property": "electric field gradients and quadrupole couplings", "method": {"name": "r²SCAN", "program": "dft", "known_error": "In our tests on 74 crystals, 83 quadrupole couplings of various elements lay typically 10% from the measured ones, and within 25% four times in five, though small ones can be far off."}, "notes": ["The gradients are for atoms at rest. Vzz is the tensor's principal value of largest size. A coupling is the size of eQVzz/h, for the isotope's tabulated quadrupole moment Q (Stone, IAEA, INDC(NDS)-0833, 2021). A site's number counts its element's sites in the structure's order.", "Spin–orbit coupling is left out, which can move the gradients at and beside Hf. In our tests it moved some heavy elements' by next to nothing, and Bi's in Bi₂Se₃ by over half."], "caution": "Some of these results are doubtful; see the notes after them.", "values": {"sites": {"Hf1": {"Vzz_1e21_V_per_m2": 10.9, "asymmetry": 0.33, "Vzz_axis": "towards a neighbouring P", "isotope": "177Hf", "quadrupole_coupling_size_MHz": 891, "highest_NQR_line_MHz": 189}, "Hf2": {"Vzz_1e21_V_per_m2": -12.8, "asymmetry": 0.47, "Vzz_axis": "at 61° to its shortest bond (to P)", "isotope": "177Hf", "quadrupole_coupling_size_MHz": 1040, "highest_NQR_line_MHz": 218}, "Hf3": {"Vzz_1e21_V_per_m2": 14.0, "asymmetry": 0.43, "Vzz_axis": "along c", "isotope": "177Hf", "quadrupole_coupling_size_MHz": 1140, "highest_NQR_line_MHz": 240}, "Hf4": {"Vzz_1e21_V_per_m2": 4.01, "asymmetry": 0.49, "Vzz_axis": "at 47° to its shortest bond (to P)", "isotope": "177Hf", "quadrupole_coupling_size_MHz": 327, "highest_NQR_line_MHz": 68.3}, "Hf5": {"Vzz_1e21_V_per_m2": 14.0, "asymmetry": 0.7, "Vzz_axis": "at 69° to its shortest bond (to P)", "isotope": "177Hf", "quadrupole_coupling_size_MHz": 1139, "highest_NQR_line_MHz": 231}, "Hf6": {"Vzz_1e21_V_per_m2": 7.28, "asymmetry": 0.22, "Vzz_axis": "along a", "isotope": "177Hf", "quadrupole_coupling_size_MHz": 594, "highest_NQR_line_MHz": 127}, "P1": {"Vzz_1e21_V_per_m2": 0.81, "asymmetry": 0.92}, "P2": {"Vzz_1e21_V_per_m2": -0.88, "asymmetry": 0.49}, "P3": {"Vzz_1e21_V_per_m2": -2.78, "asymmetry": 0.64}}}, "structure": {"cell": {"a": 12.23, "b": 15.022, "c": 3.594}, "sites": [["Hf", "4g", 0.0253, 0.1064, 0], ["Hf", "4g", 0.089, 0.5763, 0], ["Hf", "4g", 0.3134, 0.7094, 0], ["Hf", "4g", 0.3404, 0.4781, 0], ["Hf", "4g", 0.3842, 0.9156, 0], ["Hf", "4g", 0.4018, 0.2461, 0], ["P", "4g", 0.0559, 0.2883, 0], ["P", "4g", 0.1883, 0.8503, 0], ["P", "4g", 0.2546, 0.0914, 0]], "relaxed_in": "r²SCAN", "starting_structure": "a calculated one from the Materials Project"}, "ground_state": {"method": "r²SCAN", "program": "dft", "energy_above_hull_meV_per_atom": 0, "magnetic_order": "none"}, "notes_on_the_results": {"notes": ["At P1, P2 and P3, a coarser mesh of k-points may change the gradient by up to a quarter, or by 0.04 × 10²¹ V/m² where it is small.", "Where the asymmetry is near 1, Vzz's sign and axis say little."]}, "run_times": {"this_property": ["r²SCAN single point with electric field gradients, 2 runs (36 atoms): 69 s (108 k-points) and 86 s (168 k-points) on 16 vCPUs (AMD EPYC)."]}}